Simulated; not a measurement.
{"material": "amorphous SiO₂/largely crystalline HfO₂ with an oxide layer of 50% Dy and 50% Ra, at 3.6×10¹⁴ cations/cm²", "family": "thinner and thicker dipole layers between amorphous silica and largely crystalline hafnia", "design": {"dopant": "Ra", "codopant": "Dy", "share": 50, "cations": 4}, "added_cations_1e14_per_cm2": {"Dy": 1.81, "Ra": 1.81}, "method": "Learned potentials made this structure. NEP89 quenched the two films, and PET-MAD relaxed them, and then, with every mass set to 25 u, melted the middle of the stack at 5000 K, held it at 3200 K for 4.5 ps, cooled it to 1400 K in 9 ps and then to 100 K, and relaxed it. r²SCAN in our DFT code at 500 eV (PAW, Γ point, dipole correction) then relaxed it for up to 12 steps, towards 0.12 eV/Å. Atoms tagged 0 stayed where the potentials put them, and those tagged 2 moved as one body. The undoped stacks' and crystalline oxides' values were calculated beforehand in our DFT code, with the same PAW files. A threshold shift is the vacuum step of a blank, which is the same stack with a layer of HfO₂, less this stack's. The learned potential is poor for open 4f shells, so it melted Y in place of Dy, and only the DFT relaxation tells the two apart. There Dy is trivalent, with its 4f electrons held in the core, so their levels are left out of the gap. The blank's layer has as many cations as this one. What HSE06 adds to the blank is taken from a blank with eight. No cell was tested for whether bonds still join the silica to the hafnia.", "check_against_measurements": "At this dose the method failed its check. With La, Al and Y, mean shifts from the blank were 0.165 V off, where predicting no shift gives 0.166, though the three came out in the measured order. From the stack with no layer, which wasn't the check's zero, they were 0.05 V off. The measured values were interpolated or scaled from other doses, and the other elements and quantities are unchecked at this one. Measured with Dy alone, in other stacks: about −0.25 V from a 1 nm cap, of which an unknown share reached the interface (Van Elshocht et al., Journal of Vacuum Science and Technology B 27, 209, 2009). No measured shift was compared for Ra.", "limits": "There is no silicon channel, gate metal or fixed charge, and the layer was put at the interface by hand. The potentials have no explicit long-range electrostatics. PET-MAD's energies favour large dipoles more than r²SCAN's do, so it probably exaggerates differences between layers. The slab's free faces can set its gap. The melt's height is fixed by an assumed volume for each oxide, which the added thickness mostly repeats.", "note": "This is one small glass. Its step scatters from glass to glass by 0.6 to 1.2 V, depending on the layer, so only the mean of many is a prediction. A state's shares are as our DFT code divides it among the atoms, and another division would give other shares.", "caution": "Some of these results are doubtful; see the notes after them.", "zero_of_the_shifts": "The blank only adds HfO₂ to HfO₂, which should shift nothing, yet its vacuum step lies 0.21 ± 0.05 V from that of the stack with no layer, for an unknown cause. So the zero of these shifts is unsure by about that much, and those from the blank were mostly more negative than the measured ones.", "threshold_shift_of_all_cells_V": {"mean": -0.518, "standard_error": 0.079, "cells": 128, "mean_from_the_stack_with_no_layer": -0.305}, "r2SCAN": {"vacuum_step_hafnia_less_silica_eV": -0.496, "slab_gap_eV": 4.156, "highest_filled_state_shares": {"O": 0.94, "Si": 0.03, "Hf": 0.03, "Dy": 0.0, "Ra": 0.0}, "lowest_empty_state_shares": {"O": 0.63, "Si": 0.21, "Hf": 0.14, "Dy": 0.01, "Ra": 0.01}, "threshold_shift_V": -1.398, "largest_force_left_eV_per_angstrom": 0.075, "dopants": {"Dy": {"effective_coordination_number": 4.9, "oxygen_bond_angstrom": 2.244, "share_of_its_oxygens_on_Si": 0.56, "share_of_its_oxygens_on_Hf": 0.78}, "Ra": {"effective_coordination_number": 5.04, "oxygen_bond_angstrom": 2.737, "share_of_its_oxygens_on_Si": 0.22, "share_of_its_oxygens_on_Hf": 0.89}}, "Si_O_Si_bridges": 44, "oxygens_on_one_Si": 8, "O_O_bonds": 0}, "structure_from_the_learned_potentials": {"cell_angstrom": [10.5, 10.5, 28.0], "elements": "O O O Si O Si O Si O O O Si Si O Si O Si O O Si O O O Si Si O O O Si Si O Si O Si O Si O Si O Si O O Si O Si O O O O Si O O O O O O O O O O Si O Si O Si O O O O O Si O O O O O Hf O Hf Hf Hf Hf O O O O Hf O O Hf O O Hf O O Hf O O Hf O O O Hf O O O O Hf O Hf Hf O O O Hf O Hf O Hf O Hf O O Hf O O O O O O O O O O Hf Hf O Hf O Hf O O Hf O Dy Ra Ra O O O O Dy O", "tags": "000101100101110000010110110111000110101010011011010010101100001101010001111121112211212122222212221121112121221222111212111222212112112122122112111111111", "positions_angstrom": [[5.747, 2.725, 7.59], [1.735, 3.892, 5.621], [0.318, 4.396, 7.768], [6.165, 3.171, 9.073], [6.294, 5.914, 7.45], [4.64, 2.588, 13.161], [2.23, 3.936, 9.712], [0.259, 4.372, 6.14], [9.318, 0.576, 5.359], [8.24, 3.433, 11.659], [5.131, 6.697, 5.354], [0.828, 9.03, 11.919], [0.889, 4.761, 9.241], [10.162, 10.093, 12.25], [8.843, 1.992, 6.02], [10.344, 5.91, 5.737], [7.461, 5.685, 8.552], [9.013, 8.357, 5.999], [1.593, 8.544, 7.723], [5.568, 8.696, 11.751], [6.5, 4.325, 5.399], [5.404, 8.91, 10.125], [8.604, 8.804, 10.564], [5.953, 2.95, 6.001], [1.558, 7.934, 9.212], [6.938, 7.86, 12.133], [3.918, 0.04, 8.586], [10.22, 4.406, 10.273], [9.465, 4.569, 11.71], [4.23, 8.925, 8.989], [9.634, 3.344, 5.53], [9.035, 6.769, 6.201], [1.346, 0.962, 8.392], [3.511, 4.051, 10.732], [5.721, 9.325, 15.309], [6.416, 5.857, 5.82], [0.69, 8.763, 10.302], [2.049, 9.017, 6.241], [6.744, 1.947, 9.947], [10.226, 0.905, 8.423], [7.175, 6.633, 9.815], [4.352, 7.884, 7.693], [3.193, 3.701, 6.349], [1.203, 6.372, 9.27], [7.997, 7.327, 11.02], [0.735, 9.336, 5.383], [3.046, 8.164, 9.834], [3.553, 2.988, 11.996], [9.304, 1.963, 7.589], [7.286, 2.142, 11.466], [8.743, 6.346, 7.774], [9.842, 10.011, 7.696], [10.306, 4.347, 13.01], [4.4, 3.028, 5.436], [5.631, 10.024, 12.625], [3.531, 5.275, 6.83], [4.901, 3.872, 9.855], [3.311, 5.467, 11.466], [7.236, 1.981, 5.684], [2.794, 10.474, 6.348], [9.833, 9.723, 6.096], [7.792, 6.409, 5.246], [9.086, 10.293, 11.03], [7.973, 0.677, 11.845], [3.943, 6.858, 6.456], [9.683, 0.796, 9.932], [7.516, 4.09, 8.869], [8.88, 6.143, 11.653], [2.828, 7.73, 5.643], [3.059, 2.506, 7.471], [2.815, 0.906, 7.701], [4.445, 7.845, 12.546], [0.1, 10.478, 17.742], [7.15, 1.321, 14.83], [4.149, 1.354, 14.132], [9.316, 8.934, 15.196], [0.457, 5.667, 22.324], [6.014, 2.31, 12.384], [0.566, 7.706, 14.925], [2.004, 9.377, 17.446], [2.208, 8.331, 21.219], [7.456, 5.668, 22.324], [9.23, 8.102, 19.077], [1.986, 9.285, 15.432], [7.458, 6.92, 20.74], [5.76, 8.226, 19.123], [9.206, 8.331, 21.222], [5.259, 0.774, 17.406], [7.455, 4.196, 20.936], [5.703, 3.08, 21.226], [0.456, 9.446, 20.936], [9.205, 4.52, 22.751], [7.458, 0.415, 22.33], [7.454, 1.669, 20.748], [9.164, 5.622, 18.344], [0.456, 0.414, 22.33], [5.711, 9.768, 22.751], [2.206, 4.518, 22.753], [5.63, 2.224, 15.791], [2.186, 2.988, 19.13], [7.459, 9.449, 20.933], [5.729, 2.751, 19.207], [9.153, 9.134, 17.268], [4.098, 3.07, 16.904], [5.701, 1.712, 22.702], [9.213, 2.556, 19.017], [2.204, 6.96, 22.691], [0.596, 1.886, 18.375], [5.706, 6.963, 22.694], [3.955, 5.667, 22.322], [7.403, 6.621, 18.646], [3.953, 4.194, 20.934], [9.204, 9.766, 22.754], [9.208, 1.71, 22.702], [0.407, 6.586, 18.634], [2.503, 0.666, 18.097], [5.841, 9.302, 17.308], [2.204, 1.708, 22.704], [2.676, 7.034, 12.441], [5.704, 4.522, 22.748], [3.916, 2.05, 18.551], [2.505, 6.836, 14.323], [5.6, 5.791, 18.289], [2.204, 3.077, 21.228], [0.456, 6.919, 20.738], [3.956, 6.92, 20.738], [2.209, 9.765, 22.749], [0.447, 7.949, 17.104], [9.209, 6.961, 22.696], [7.092, 2.958, 16.934], [2.105, 8.168, 19.133], [0.456, 1.667, 20.747], [7.424, 7.899, 17.092], [2.249, 5.816, 18.101], [9.204, 3.079, 21.227], [3.942, 6.845, 18.628], [3.953, 1.668, 20.746], [5.709, 8.331, 21.219], [0.118, 5.961, 15.491], [3.958, 0.415, 22.329], [3.961, 9.447, 20.935], [7.676, 10.452, 17.804], [7.407, 1.843, 18.543], [0.456, 4.194, 20.936], [7.43, 9.956, 14.045], [2.354, 4.403, 15.581], [9.059, 3.901, 15.302], [3.927, 8.433, 17.302], [2.337, 9.303, 12.378], [0.507, 2.841, 16.722], [0.567, 7.626, 12.724], [3.849, 9.682, 14.107], [5.039, 3.636, 14.347]]}, "structure_after_r2SCAN": {"cell_angstrom": [10.5, 10.5, 28.0], "elements": "O O O Si O Si O Si O O O Si Si O Si O Si O O Si O O O Si Si O O O Si Si O Si O Si O Si O Si O Si O O Si O Si O O O O Si O O O O O O O O O O Si O Si O Si O O O O O Si O O O O O Hf O Hf Hf Hf Hf O O O O Hf O O Hf O O Hf O O Hf O O Hf O O O Hf O O O O Hf O Hf Hf O O O Hf O Hf O Hf O Hf O O Hf O O O O O O O O O O Hf Hf O Hf O Hf O O Hf O Dy Ra Ra O O O O Dy O", "tags": "000101100101110000010110110111000110101010011011010010101100001101010001111121112211212122222212221121112121221222111212111222212112112122122112111111111", "positions_angstrom": [[5.747, 2.725, 7.59], [1.735, 3.892, 5.621], [0.318, 4.396, 7.768], [6.155, 3.188, 9.074], [6.294, 5.914, 7.45], [4.537, 2.61, 13.054], [2.227, 4.015, 9.642], [0.259, 4.372, 6.14], [9.318, 0.576, 5.359], [8.219, 3.46, 11.682], [5.131, 6.697, 5.354], [0.845, 9.146, 11.833], [0.855, 4.797, 9.241], [10.229, 10.243, 12.195], [8.843, 1.992, 6.02], [10.344, 5.91, 5.737], [7.461, 5.685, 8.552], [9.013, 8.357, 5.999], [1.593, 8.544, 7.723], [5.541, 8.712, 11.738], [6.5, 4.325, 5.399], [5.4, 8.895, 10.103], [8.614, 8.832, 10.653], [5.953, 2.95, 6.001], [1.534, 7.958, 9.208], [6.889, 7.852, 12.125], [3.918, 0.04, 8.586], [10.191, 4.428, 10.268], [9.47, 4.572, 11.727], [4.219, 8.921, 8.989], [9.634, 3.344, 5.53], [9.035, 6.769, 6.201], [1.346, 0.962, 8.392], [3.49, 4.105, 10.68], [5.613, 9.46, 15.238], [6.416, 5.857, 5.82], [0.685, 8.881, 10.218], [2.049, 9.017, 6.241], [6.743, 1.962, 9.934], [10.226, 0.905, 8.423], [7.215, 6.647, 9.812], [4.352, 7.884, 7.693], [3.193, 3.701, 6.349], [1.116, 6.416, 9.282], [7.993, 7.334, 11.059], [0.735, 9.336, 5.383], [3.03, 8.144, 9.821], [3.47, 2.97, 11.86], [9.304, 1.963, 7.589], [7.252, 2.184, 11.467], [8.743, 6.346, 7.774], [9.842, 10.011, 7.696], [10.363, 4.328, 12.988], [4.4, 3.028, 5.436], [5.584, 10.07, 12.555], [3.531, 5.275, 6.83], [4.897, 3.933, 9.814], [3.292, 5.504, 11.445], [7.236, 1.981, 5.684], [2.794, 10.474, 6.348], [9.833, 9.723, 6.096], [7.792, 6.409, 5.246], [9.071, 10.352, 11.052], [7.954, 0.73, 11.862], [3.943, 6.858, 6.456], [9.626, 0.826, 9.906], [7.516, 4.09, 8.869], [8.864, 6.142, 11.697], [2.828, 7.73, 5.643], [3.059, 2.506, 7.471], [2.815, 0.906, 7.701], [4.411, 7.873, 12.527], [-0.056, 10.65, 17.635], [7.016, 1.504, 14.757], [4.043, 1.386, 14.023], [9.176, 9.121, 15.093], [0.272, 5.854, 22.209], [5.932, 2.354, 12.305], [0.431, 7.898, 14.829], [1.838, 9.575, 17.339], [2.022, 8.518, 21.104], [7.27, 5.855, 22.209], [9.062, 8.291, 18.966], [1.857, 9.48, 15.325], [7.272, 7.107, 20.625], [5.586, 8.433, 19.018], [9.021, 8.518, 21.107], [5.098, 0.958, 17.309], [7.269, 4.383, 20.821], [5.518, 3.267, 21.111], [0.27, 9.633, 20.821], [9.019, 4.707, 22.636], [7.272, 0.602, 22.215], [7.269, 1.856, 20.633], [8.988, 5.835, 18.183], [0.271, 0.601, 22.215], [5.525, 9.955, 22.636], [2.021, 4.705, 22.638], [5.456, 2.389, 15.71], [1.995, 3.182, 19.017], [7.273, 9.636, 20.818], [5.541, 2.944, 19.094], [9.001, 9.323, 17.17], [3.897, 3.232, 16.754], [5.516, 1.899, 22.587], [9.029, 2.743, 18.909], [2.019, 7.147, 22.576], [0.418, 2.064, 18.267], [5.52, 7.15, 22.578], [3.769, 5.854, 22.207], [7.241, 6.821, 18.537], [3.767, 4.381, 20.818], [9.019, 9.953, 22.639], [9.022, 1.897, 22.587], [0.247, 6.777, 18.517], [2.34, 0.848, 18.008], [5.689, 9.492, 17.229], [2.018, 1.895, 22.589], [2.63, 7.099, 12.397], [5.518, 4.709, 22.633], [3.72, 2.269, 18.426], [2.423, 7.013, 14.269], [5.439, 6.01, 18.182], [2.018, 3.264, 21.114], [0.27, 7.106, 20.623], [3.771, 7.107, 20.623], [2.023, 9.952, 22.634], [0.293, 8.138, 16.984], [9.023, 7.148, 22.581], [6.9, 3.149, 16.842], [1.933, 8.367, 19.019], [0.27, 1.854, 20.632], [7.266, 8.1, 16.994], [2.073, 6.018, 18.0], [9.019, 3.266, 21.112], [3.754, 7.03, 18.503], [3.768, 1.856, 20.631], [5.523, 8.518, 21.104], [-0.047, 6.172, 15.345], [3.773, 0.602, 22.214], [3.775, 9.634, 20.82], [7.522, 10.646, 17.698], [7.225, 2.039, 18.44], [0.271, 4.381, 20.821], [7.315, 10.125, 14.03], [2.102, 4.433, 15.285], [8.839, 4.11, 15.277], [3.766, 8.619, 17.178], [2.362, 9.376, 12.263], [0.294, 2.954, 16.605], [0.531, 7.748, 12.611], [3.752, 9.717, 14.077], [4.859, 3.718, 14.193]]}, "notes_on_the_results": {"known_limit": "Where our DFT code holds a lanthanide's 4f shell in the core, it uses pslibrary's PAW files with an added f projector. That projector was set by agreement with VASP, so a repeat in VASP isn't wholly independent. "}, "run_times": ["melt and quench of 2 cells with the learned potential PET-MAD, 64 runs (153 atoms): 2,595 to 5,361 s each on 4 vCPUs (AMD EPYC, Intel Xeon).", "r²SCAN relaxation in our DFT code, 128 runs (153 atoms): 208 to 2,687 s each on 16 vCPUs (AMD EPYC, Intel Xeon).", "HSE06 single point in our DFT code, 4 runs (153 atoms): 413 to 945 s each on 16 vCPUs (AMD EPYC, Intel Xeon)."]}